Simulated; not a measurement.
{"title": "Selective deposition: SiH₂I₂ [diiodosilane] on a layer of the inhibitor SiMe₃(NMe₂) [(dimethylamino)trimethylsilane] on methylated amorphous SiO₂ (a model of SiOCH), with 2.8 Si–CH₃ and 1.4 OH per nm²", "layer": {"each_molecule_binds_by": "SiMe₃(NMe₂) + H* → SiC₃H₉* + C₂H₇N", "molecules_in_the_full_cell": 1, "molecules_per_nm2": 0.7, "note": "The layer is taken as given here, whether or not it would form and last at a process's temperature."}, "notation": "A star marks what is bound to the surface, and an inhibitor's group is written as its formula in square brackets.", "series": [{"series": "Selective deposition: SiH₂I₂ [diiodosilane] on a layer of SiMe₃(NMe₂) [(dimethylamino)trimethylsilane] on each surface", "what_changes": "the surface"}, {"series": "Selective deposition: each precursor on a layer of SiMe₃(NMe₂) [(dimethylamino)trimethylsilane] on methylated amorphous SiO₂ (a model of SiOCH), with 2.8 Si–CH₃ and 1.4 OH per nm²", "what_changes": "the precursor"}, {"series": "Selective deposition: SiH₂I₂ [diiodosilane] on a layer of each inhibitor on methylated amorphous SiO₂ (a model of SiOCH), with 2.8 Si–CH₃ and 1.4 OH per nm²", "what_changes": "the inhibitor"}], "method": {"slab": "The slab was cut from a glass that the learned potential PET-MAD-S 1.6 quenched from the melt, and that r²SCAN+rVV10 relaxed to zero stress. Its lower part is held, and the cut bonds there are capped with H or OH. That potential chose which silanols to condense, and CH₃ then took the place of four of the six OH that were left. One OH lies in the open, and the other is sheltered, on a Si that also bears a CH₃. r²SCAN+rVV10 relaxed that, and found none of a learned potential's annealed forms lower. Learned potentials proposed the layer's packing. For this record DFT relaxed all but the 34 held atoms of the slab's 121 (Si₃₀C₇H₂₈O₅₆), in a periodic cell of 12.05 by 12.04 Å at 91° (1.45 nm²) that is 27.5 Å high.", "dft": "Plane-wave PAW DFT, with a cutoff of 540 eV (around which the plane waves fade out), the Γ point alone, Gaussian smearing of 0.01 eV and a dipole correction. Each gas is one molecule in a box, at the same cutoff. Structures were converged on r²SCAN+rVV10's own forces, to 0.05 eV/Å, or at worst 0.1, unless a doubt says otherwise, by our optimiser, in which a learned potential only chooses the next point. Each energy is then a single point with a search for lower electronic states, magnetic ones included. The values in HSE06-D3(BJ), optB88-vdW, rev-vdW-DF2 and ωB97M-V are such single points on r²SCAN+rVV10's structures, and not those methods' own minima or saddles.", "search": "The structures were proposed by the potential PET-MAD (PET-MAD-S 1.6, learned from r²SCAN without spin), with D3(BJ) added. For binding, the whole precursor was dropped on the layer from up to 32 starts, and the lowest were briefly annealed with the layer. A reaction's own start counts as bound too, unless the potential's way in to it has a hump that would hinder it. A lower start behind such a hump is noted, or listed as a reaction if it binds by over 1.8 eV. Each search's energies count from the lowest, in DFT, of a few forms of the layer alone, among them any lower one that it had itself made. These reactions were searched, unless a note says otherwise: the sort that is fastest on the clean face and up to two others, at the roomiest places that the layer leaves, and the likeliest of a few sorts of attack on the inhibitor. For each, the precursor was lowered into the layer from up to 32 starts, held with its bonds half made, and annealed. The lowest structures were climbed to saddles, or scanned along those bonds. Where the top was low, the precursor was also drawn back out by stages, to look for a higher point on its way in. DFT then converged the best path's top and its products, but didn't follow the path between them. A saddle has a negative curvature in DFT along the reacting bonds, and may have soft unstable motions besides. Where none was reached, the top is a structure that springs held, without the springs' energy, which can lie above or below the true saddle. Where the way in has a top too, the values are for the one whose free energy at 500 K is estimated to be higher, and each rate takes whichever is higher by its own method and temperature. A second learned potential also annealed some of the best structures, and its structure is used where DFT found that clearly lower. A lower pose or path, or another reaction altogether, may exist.", "states": "All of these are r²SCAN+rVV10's, unless a key names another method. An atom's number is its place in the cell, and a bonded neighbour is any atom within about 1.3 times the sum of the covalent radii, which at a saddle can be a mere contact. Energies count from the surface before the step, with any arriving gas far away. A slab's gap and edges are those of the whole thin slab at its k-points, surface states and underside included, so they aren't the material's own. The dipole is the whole cell's, and is positive where its positive end is on top. The room above a site is the mean distance to the inhibitors' nearest heavy atom from points 1.5, 3 and 4.5 Å above it, each counted up to 6 Å. Positions are those of the precursor and the atoms that hold it, with the vacuum along +z.", "rates": "Rates are by transition-state theory, from each named method's energies on r²SCAN+rVV10's structures, with a value for each temperature. The spread is the range of the methods' logarithms. rev-vdW-DF2 and optB88-vdW are close kin, so their agreement shows little. Gases are ideal, with their translation, rigid rotation, symmetry number and spin. Calculated vibrations are r²SCAN+rVV10's harmonic ones, of the whole molecule and of the surface's light atoms that it engages. A small imaginary one counts as real, and any under 50 cm⁻¹ is raised to that. Vibrations from the clean face are r²SCAN+rVV10's harmonic ones for the same sort of state without the inhibitor, so they leave out any entropy that crowding takes. Estimated vibrations come from a rule of ours, which turns a gas's rigid motions into soft vibrations and is fitted to calculated ones, so their prefactors are only typical ones. On 919 calculated states, most of them outside that fit, it misses the free energy's thermal part by 12% on average (about 13-fold in a rate at 280 °C), and by far more with bulky ligands, so it's shifted to match a like calculated state where there is one. Every site is taken to cover 0.2 nm², to match the calculated one, to ignore its neighbours and to trap each molecule that strikes it while it's empty. Desorption follows from that by detailed balance. “At once” marks a constant over kT/h, about 10¹³ s⁻¹, where this theory fails and no spread is given. A reaction's rate is how fast an unreacted site is converted for good, if that were its only reaction. A product can fall back until its by-product leaves, or until a further step uses it up, which is assumed to take a second. Only the time that a site spends unreacted is counted, so a rate can exceed that step's. The rate includes the wait for a molecule, so it can't exceed the collisions, and methods that all reach that limit may still differ on the barrier. Tunnelling, other conformers and a weakly bound molecule's free gliding are left out, so the spread isn't the whole error. These are single steps on an ideal face, and not rates of growth."}, "known_errors": ["This method's transition states missed our check against measurements: r²SCAN+rVV10 put 18 of 19, mostly of small molecules on silicon and metals, lower against the gas than experiments do, and was off by 0.38 eV on average (76% of their mean size, or 3.7 decades in a rate at 250 °C), and rev-vdW-DF2 by 0.30 eV (59%). A second check judged r²SCAN+rVV10's mean errors by pass marks that we fixed beforehand. Its measurements are mostly of small molecules, and its desorptions mostly of weakly bound ones, near 200 K. The 55 free-energy barriers to desorption from metals were 22% off, mostly too high, which passes, but is no better than guessing one value for all (rev-vdW-DF2 was 30% off, mostly too low, and misses). Without Au and Ag r²SCAN+rVV10's error is 32%, which would miss. The 31 on bare oxides and graphite were 18% off, which passes (rev-vdW-DF2 was 29% off, and misses). The 20 prefactors of desorption were 1.5 decades off, mostly too high, which only just passes, but is no better than guessing one value for all. The 16 free-energy barriers to a first reaction on metals were 26% off, mostly too low, which misses (rev-vdW-DF2 was 26% off, mostly too low, and misses). The 14 free-energy barriers to a layer's decomposition on metals were 51% off, mostly too high, which misses, and is no better than guessing one value for all (rev-vdW-DF2 was 50% off, and misses). The worst was four times too high, in a perfect layer that left its fragments no free site, and 3 more layers gave no value. The 10 chances that a precursor reacts at a collision were 4.2 decades off, too high in 8, which misses, and is no better than guessing one value for all (rev-vdW-DF2 was 4.0 decades off, too high in 8, and misses). About half of those references are our estimates from the dose that saturates a face, whereas the calculation is for its best site. The 12 chances that H₂ or CH₄ reacts at a collision with a metal were 1.6 decades off, too high in 12, which passes (rev-vdW-DF2 was 1.0 decades off, too high in 10, and passes). The 43 full layers' densities were 27% off, which misses. On metals the outcome was right for 42 of 43 molecules that react on heating, and 18 of 27 that leave whole, which misses. Another 5 of its slowest cases hadn't ended. No rate was checked for a precursor of Mo, Ru or Hf, on a native oxide, or for any precursor on a layer.", "The layer is one packing in a small periodic cell, on an ideal slab, and a missing molecule repeats in every cell. A real layer has a range of gaps, and boundaries and dirt, and can spread aside to make room. A co-reactant can also change it, as by hydrolysing a silane's remaining ligands. So these numbers don't say whether a real film grows. No barrier in a layer has been checked against a measurement.", "Forty cases on layers were searched again, from another seed and with twice the effort. In r²SCAN+rVV10, 76 bound states moved by 0.06 eV on average (5% of the binding), and three were lower by 0.2 to 0.9 eV. 126 reactions' tops moved by 0.15 eV (13% of their mean distance from the gas's level): 12 were lower by 0.2 to 1.3 eV, and 14 higher by 0.2 to 1.0. So the fastest rate at 250 °C moved over a hundredfold on 17 of 75 faces. Both searches share their potentials and their rules for sites, and can miss the same path.", "Outside the rates, energies are electronic ones, extrapolated to no smearing, with no zero-point, thermal or entropy terms and no spin–orbit coupling. They hold for this slab and coverage, and the slab's size wasn't varied for this case.", "These are calculated steps on ideal slabs, and no forecast of whether or where a film grows, even where the methods agree. A rule that we built on such steps called 22 of 50 published cases of selective deposition rightly (44%), where always saying “no selectivity” gets 25.", "The SiOCH slab may not be in its lowest form. "], "doubts": ["This is one patch of 1.5 nm² of one glass, whose sites differ from each other and from other patches'. It has strained small rings, and hollows about 5 Å deep. Its methyls are all on top, where a real low-k film also has them inside, and often pores."], "on_the_full_layer": {"the_layer_alone": {"room_above_the_roomiest_site_Å": 6.0, "gap_eV": {"r²SCAN+rVV10": 5.81, "HSE06-D3(BJ)": 6.68}, "band_edges_from_the_vacuum_eV": {"r²SCAN+rVV10": {"highest_filled": -7.05, "lowest_empty": -1.24}, "HSE06-D3(BJ)": {"highest_filled": -7.72, "lowest_empty": -1.04}}, "dipole_e_Å": 0.0}, "binding": {"value": {"quantity": "adsorption energy of the whole precursor, which is negative where it binds", "eV": {"r²SCAN+rVV10": -0.5, "HSE06-D3(BJ)": -0.79, "optB88-vdW": -0.72, "rev-vdW-DF2": -0.48, "ωB97M-V": -0.64}, "agreement": "The slab's 5 methods with dispersion agree on the sign, and span 0.31 eV, or 62% of r²SCAN+rVV10's value."}, "held_by": "no bond or hydrogen bond, going by distances", "shortest_distances_Å": {"its I to the face's H": 2.97}, "height_of_its_Si_above_the_undisturbed_layer's_highest_heavy_atom_Å": -2.7, "bader_charge_of_the_bound_molecule_e": 0.06}, "reactions": [{"sort": "exchange of its I with the face's O–H", "equation": "O–H* + SiH₂I₂ → O–SiH₂I* + HI", "outcome": "DFT converged a saddle, which in the learned potential leads from the whole precursor to the products. On the way in between the inhibitors, the potential found no hump that lay above both its own top of the reaction and a level 1.1 eV under the gas.", "values": [{"quantity": "energy of the saddle, from the layer and the gas apart", "eV": {"r²SCAN+rVV10": 0.81, "HSE06-D3(BJ)": 0.66, "optB88-vdW": 0.65, "rev-vdW-DF2": 0.83, "ωB97M-V": 0.78}, "agreement": "The slab's 5 methods with dispersion agree on the sign, and span 0.18 eV, or 22% of r²SCAN+rVV10's value."}, {"quantity": "barrier, from the bound precursor to the saddle", "eV": {"r²SCAN+rVV10": 1.31, "HSE06-D3(BJ)": 1.45, "optB88-vdW": 1.38, "rev-vdW-DF2": 1.31, "ωB97M-V": 1.42}, "agreement": "The slab's 5 methods with dispersion span 0.14 eV, or 11% of r²SCAN+rVV10's value."}, {"quantity": "that top less the same reaction's on the clean face, each from its own reactants apart, in its own cell and at its own best site, which needn't be the same one", "eV": {"r²SCAN+rVV10": 0.54, "HSE06-D3(BJ)": 0.57, "optB88-vdW": 0.5, "rev-vdW-DF2": 0.49, "ωB97M-V": 0.52}, "agreement": "The slab's 5 methods with dispersion agree on the sign, and span 0.08 eV, or 15% of r²SCAN+rVV10's value."}, {"quantity": "reaction energy with all the products on the surface, from the layer and the gas apart", "eV": {"r²SCAN+rVV10": -0.13, "HSE06-D3(BJ)": -0.3, "optB88-vdW": -0.37, "rev-vdW-DF2": -0.08, "ωB97M-V": -0.31}, "agreement": "The slab's 5 methods with dispersion agree on the sign, and span 0.29 eV, or 223% of r²SCAN+rVV10's value."}, {"quantity": "reaction energy with its last product in the gas, from the layer and the gas apart", "eV": {"r²SCAN+rVV10": 0.15, "HSE06-D3(BJ)": 0.1, "optB88-vdW": -0.04, "rev-vdW-DF2": 0.14, "ωB97M-V": 0.02}, "agreement": "The slab's 5 methods with dispersion disagree on the sign, and span 0.19 eV, or 127% of r²SCAN+rVV10's value."}], "states": [{"state": "the reaction's top", "energy_eV": 0.81, "lengths_Å": {"H108–I126": 2.32, "Si122–O107": 1.85, "O107–H108": 1.0, "Si122–I126": 2.84}, "height_of_its_Si_above_the_undisturbed_layer's_highest_heavy_atom_Å": -1.0, "bonded_neighbours_Å": {"O107": "H108 1.00, Si72 1.71, Si122 1.85", "H108": "O107 1.00", "Si122": "H123 1.47, H124 1.49, O107 1.85, I125 2.49, I126 2.84", "I126": "Si122 2.84"}, "bader_charges_e": {"O107": -1.55, "H108": 0.62, "Si122": 2.55, "I126": -0.55}, "gap_eV": {"r²SCAN+rVV10": 3.54, "HSE06-D3(BJ)": 4.15}, "dipole_e_Å": -0.39}, {"state": "the products on the surface", "energy_eV": -0.13, "lengths_Å": {"H108–I126": 1.62, "Si122–O107": 1.62, "O107–H108": 3.84, "Si122–I126": 3.81}, "height_of_its_Si_above_the_undisturbed_layer's_highest_heavy_atom_Å": -1.3, "bonded_neighbours_Å": {"O107": "Si122 1.62, Si72 1.62", "H108": "I126 1.62", "Si122": "H124 1.47, H123 1.48, O107 1.62, I125 2.46", "I126": "H108 1.62"}, "bader_charges_e": {"O107": -1.7, "H108": -0.01, "Si122": 2.85, "I126": 0.07}, "gap_eV": {"r²SCAN+rVV10": 5.21, "HSE06-D3(BJ)": 5.93}, "dipole_e_Å": -0.15}, {"state": "the surface without what leaves", "energy_eV": 0.15, "lengths_Å": {"Si122–O107": 1.63}, "height_of_its_Si_above_the_undisturbed_layer's_highest_heavy_atom_Å": -2.9, "bonded_neighbours_Å": {"O107": "Si72 1.63, Si122 1.63", "Si122": "H123 1.48, H124 1.48, O107 1.63, I125 2.45"}, "bader_charges_e": {"O107": -1.69, "Si122": 2.85}, "gap_eV": {"r²SCAN+rVV10": 5.39, "HSE06-D3(BJ)": 6.07}, "dipole_e_Å": -0.11}], "positions_Å": {"the reaction's top": "Si72 8.73 6.64 14.59; O107 7.40 6.33 15.62; H108 6.52 6.14 15.19; Si122 7.07 6.71 17.40; H123 6.88 5.43 18.10; H124 8.52 7.05 17.49; I125 6.34 8.64 18.80; I126 4.49 6.48 16.25"}}, {"sort": "an attack across the Si–O bond that anchors the inhibitor", "equation": "O–[C₃H₉Si]* + SiH₂I₂ → O–SiH₂I* + [C₃H₉Si]I"}], "not_searched": ["The clean face's reaction O–H* + SiH₂I₂ → O–SiHI₂* + H₂ wasn't searched here."], "rates": {"celsius": [250, 400, 550], "gas_pressure_Pa": 10, "log10_collisions_with_a_site_per_second": [4.1, 4.1, 4.0], "the_whole_molecule": {"vibrations": "estimated", "entropy_of_adsorption_J_per_mol_K_at_400_C_and_1_bar": -172, "desorption": {"log10_rate_constant_per_second": {"r²SCAN+rVV10": ["at once", "at once", "at once"], "rev-vdW-DF2": ["at once", "at once", "at once"], "optB88-vdW": [11.3, 12.5, "at once"], "HSE06-D3(BJ)": [10.6, 12.0, 12.9], "ωB97M-V": [12.1, "at once", "at once"]}}, "log10_share_of_sites_taken_if_it_did_not_react": {"r²SCAN+rVV10": [-9.3, -10.1, -10.6], "rev-vdW-DF2": [-9.4, -10.3, -10.7], "optB88-vdW": [-7.1, -8.5, -9.3], "HSE06-D3(BJ)": [-6.5, -8.0, -8.9], "ωB97M-V": [-8.0, -9.1, -9.8], "spread": [2.9, 2.3, 1.8]}}, "reactions": [{"equation": "O–H* + SiH₂I₂ → O–SiH₂I* + HI", "vibrations": "calculated and from the clean face and estimated", "over_its_transition_state_from_the_bound_molecule": {"log10_prefactor_per_second_at_400_C": 12.1, "arrhenius_activation_energy_eV_at_400_C": {"r²SCAN+rVV10": 1.29, "rev-vdW-DF2": 1.29, "optB88-vdW": 1.36, "HSE06-D3(BJ)": 1.44, "ωB97M-V": 1.4}, "log10_rate_constant_per_second": {"r²SCAN+rVV10": [-0.4, 2.4, 4.1], "rev-vdW-DF2": [-0.4, 2.4, 4.1], "optB88-vdW": [-1.0, 1.9, 3.7], "HSE06-D3(BJ)": [-1.8, 1.3, 3.3], "ωB97M-V": [-1.4, 1.6, 3.5], "spread": [1.4, 1.1, 0.8]}}, "log10_reverse_rate_constant_per_second": {"r²SCAN+rVV10": [1.9, 4.1, 5.5], "rev-vdW-DF2": [2.2, 4.3, 5.6], "optB88-vdW": [1.1, 3.5, 5.0], "HSE06-D3(BJ)": [1.6, 3.9, 5.3], "ωB97M-V": [0.4, 2.9, 4.5], "spread": [1.8, 1.4, 1.1]}, "desorption_of_its_by_product": {"log10_rate_constant_per_second": {"r²SCAN+rVV10": [12.8, "at once", "at once"], "rev-vdW-DF2": ["at once", "at once", "at once"], "optB88-vdW": [12.4, 12.9, 13.1], "HSE06-D3(BJ)": [11.7, 12.3, 12.7], "ωB97M-V": [12.4, 12.9, 13.1]}}, "log10_chance_that_a_colliding_molecule_reacts_before_it_leaves": {"r²SCAN+rVV10": [-13.8, -11.8, -10.5], "rev-vdW-DF2": [-14.0, -12.0, -10.6], "optB88-vdW": [-12.3, -10.7, -9.6], "HSE06-D3(BJ)": [-12.4, -10.7, -9.6], "ωB97M-V": [-13.5, -11.6, -10.4], "spread": [1.7, 1.3, 1.0]}, "log10_rate_per_site_per_second_if_it_were_the_only_reaction": {"r²SCAN+rVV10": [-9.6, -7.7, -6.5], "rev-vdW-DF2": [-9.8, -7.9, -6.6], "optB88-vdW": [-8.2, -6.6, -5.5], "HSE06-D3(BJ)": [-8.3, -6.6, -5.6], "ωB97M-V": [-9.4, -7.5, -6.3], "spread": [1.6, 1.3, 1.1]}}, {"equation": "O–[C₃H₉Si]* + SiH₂I₂ → O–SiH₂I* + [C₃H₉Si]I, where the inhibitor's group is in square brackets", "vibrations": "estimated", "over_its_transition_state_from_the_bound_molecule": {"log10_prefactor_per_second_at_400_C": 12.1, "log10_rate_constant_per_second": {"r²SCAN+rVV10": [-9.8, -4.9, -1.8], "rev-vdW-DF2": [-9.0, -4.3, -1.3], "optB88-vdW": [-10.0, -5.1, -1.9], "HSE06-D3(BJ)": [-11.1, -5.9, -2.6], "ωB97M-V": [-10.4, -5.4, -2.2], "spread": [2.1, 1.6, 1.3]}}, "log10_rate_per_site_per_second_if_it_were_the_only_reaction": {"r²SCAN+rVV10": [-19.1, -15.1, -12.5], "rev-vdW-DF2": [-18.4, -14.6, -12.1], "optB88-vdW": [-17.1, -13.5, -11.2], "HSE06-D3(BJ)": [-17.6, -13.9, -11.5], "ωB97M-V": [-18.4, -14.5, -12.0], "spread": [2.0, 1.6, 1.3]}}]}}, "run_times": ["annealing of the layer with the learned potential PET-MAD and D3(BJ) (121 atoms): 353 s on 16 vCPUs (AMD EPYC).", "search for the precursor's poses on the layer with the learned potential PET-MAD and D3(BJ) (126 atoms): 807 s on 16 vCPUs (AMD EPYC).", "search for the precursor's reaction in the layer with the learned potential PET-MAD and D3(BJ), 2 runs (126 atoms): 3,259 to 3,341 s each on 16 vCPUs (AMD EPYC).", "r²SCAN+rVV10 relaxation of a molecule in the DFT code, with the learned potential PET-MAD choosing the steps, 3 runs (2 to 14 atoms): 14 to 57 s each on 8 vCPUs (AMD EPYC, Intel Xeon).", "r²SCAN+rVV10 single point of a molecule in the DFT code, with a search for lower electronic states, 3 runs (2 to 14 atoms): 31 to 75 s each on 8 vCPUs (AMD EPYC, Intel Xeon).", "r²SCAN+rVV10 relaxation, with the learned potential PET-MAD choosing the steps, 9 runs (112 to 126 atoms): 27 to 117 s each on 16 vCPUs (AMD EPYC, Intel Xeon).", "anneals by molecular dynamics, and relaxations with a learned potential, and not DFT, 3 runs (126 atoms): 159 to 204 s each on one shared H100.", "r²SCAN+rVV10 single point, with a search for lower electronic states, 8 runs (112 to 126 atoms): 44 to 154 s each on 16 vCPUs (AMD EPYC, Intel Xeon).", "r²SCAN+rVV10 search for a saddle in the DFT code, with the learned potential PET-MAD choosing the steps, 3 runs (126 atoms): 78 to 202 s each on 16 vCPUs (AMD EPYC, Intel Xeon).", "rev-vdW-DF2 single point, with a search for lower electronic states (121 atoms): 69 s on 16 vCPUs (Intel Xeon).", "optB88-vdW single point, with a search for lower electronic states (121 atoms): 55 s on 16 vCPUs (AMD EPYC).", "HSE06-D3(BJ) single point, with a search for lower electronic states (121 atoms): 25 s on one H200.", "ωB97M-V single point, with a search for lower electronic states (121 atoms): 34 s on one H200.", "rev-vdW-DF2 single point of a molecule in the DFT code, with a search for lower electronic states, 3 runs (2 to 14 atoms): 19 to 23 s each on 8 vCPUs (AMD EPYC).", "optB88-vdW single point of a molecule in the DFT code, with a search for lower electronic states, 3 runs (2 to 14 atoms): 19 to 27 s each on 8 vCPUs (AMD EPYC).", "HSE06-D3(BJ) single point of a molecule in the DFT code, with a search for lower electronic states, 3 runs (2 to 14 atoms): 22 to 39 s each on 8 vCPUs (AMD EPYC, Intel Xeon).", "ωB97M-V single point of a molecule in the DFT code, with a search for lower electronic states, 3 runs (2 to 14 atoms): 65 to 183 s each on 8 vCPUs (AMD EPYC, Intel Xeon).", "rev-vdW-DF2 single points on 7 structures in the DFT code, with a search for lower electronic states (126 atoms): 459 s on 16 vCPUs (Intel Xeon).", "optB88-vdW single points on 7 structures in the DFT code, with a search for lower electronic states (126 atoms): 361 s on 16 vCPUs (AMD EPYC).", "HSE06-D3(BJ) single points on 7 structures in the DFT code, with a search for lower electronic states (126 atoms): 3,208 s on 16 vCPUs (Intel Xeon).", "ωB97M-V single points on 7 structures in the DFT code, with a search for lower electronic states (126 atoms): 4,478 s on 16 vCPUs (AMD EPYC).", "r²SCAN+rVV10 force constants by finite differences in the DFT code, 2 runs (121 to 126 atoms): 146 to 903 s each on 16 vCPUs (AMD EPYC, Intel Xeon).", "r²SCAN+rVV10 force constants by finite differences in the DFT code (5 atoms): 79 s on 8 vCPUs (AMD EPYC)."]}